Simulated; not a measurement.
{"formula": "CaSc2O4", "space_group": "Pnma", "property": "a calculation that gave no result", "of": {"calculation": "a search for hops corrected by DFT", "settings": {"ion": "Ca", "by": "interstitial", "directions": 1}}, "method": {"name": "a search for hops corrected by DFT, for the crystal as relaxed in r²SCAN", "program": "UPET 0.3.1, and the DFT code"}, "notes": ["The remaining notes are on the crystal's structure and ground state.", "The gap in r²SCAN is typically 20 to 30% too narrow, by our tests."], "structure": {"cell": {"a": 9.44, "b": 3.138, "c": 11.095}, "sites": [["Ca", "4c", 0.2443, 0.25, 0.1527], ["Sc", "4c", 0.0701, 0.25, 0.3876], ["Sc", "4c", 0.0802, 0.25, 0.893], ["O", "4c", 0.08, 0.25, 0.5756], ["O", "4c", 0.2923, 0.25, 0.8281], ["O", "4c", 0.3765, 0.25, 0.524], ["O", "4c", 0.4781, 0.25, 0.284]], "relaxed_in": "r²SCAN", "starting_structure": "a measured one from the Crystallography Open Database"}, "ground_state": {"method": "r²SCAN", "program": "dft", "energy_above_hull_meV_per_atom": 0, "magnetic_order": "none"}, "notes_on_the_results": {"notes": ["No barrier is given for interstitial Ca, since one candidate hop's saddle wasn't reached or wasn't sought, and the learned potential's rough energy halfway along it leaves open that this hop gives a lower path. The search ran in the learned potential PET-MAD, in a supercell of 84 atoms that repeats every 9.4 Å, with the crystal's lattice held. The interstitial is made by adding Ca²⁺, against a uniform background charge. As the potential relaxes it in this supercell, without DFT, the interstitial can rest in several forms. Form A is at (0.29, 0.25, 0.00), with 5 O at 2.08 to 2.21 Å and 4 Sc at 2.63 to 3.02 Å. Form B, which is 1.32 eV higher, is at (0.15, 0.25, 0.73), with 4 O at 2.03 to 2.10 Å and 1 Sc at 2.45 Å. Form C, which is 1.33 eV higher, is at (0.24, 0.25, 0.43), with 4 O at 1.97 to 2.13 Å and 3 Sc at 2.35 to 2.64 Å. Form D, which is 1.34 eV higher, is at (0.10, 0.75, 0.21), with 4 O at 2.05 to 2.14 Å and 3 Sc at 2.52 to 2.75 Å. Form E is 1.80 eV higher. In r²SCAN, form A is the lowest, and form B is 1.39 eV higher and form C is 1.39 eV higher. Energies are counted from the interstitial's lowest form, and the potential's values, in the same supercell, are in brackets. Those, and the lengths of the hops, come from structures that the potential relaxed and DFT didn't. The interstitial's hop calculated in r²SCAN is one from form A to form B, in which 2 atoms move together, by 2.07 and 1.78 Å, with its saddle at 1.44 eV (1.38). For the lowest interstitial, DFT's energy is that of a structure which the potential relaxed and DFT didn't. The potential's own energies, on structures that it relaxed and DFT didn't, give 1.38 eV in this supercell. Taken as they stand, DFT's give a path along b at 1.44 eV. That figure fails a check, so it may be far off, and doesn't count as a value. In the supercell the potential has 1.38 eV for the saddle that limits its own easiest path, and on the same structures, with no atom moved, a second potential, PET-OMat, has 1.33 eV."]}, "run_times": {"this_calculation": ["The learned potential PET-MAD, relaxations and nudged elastic bands for an interstitial's hops (85 atoms, at least 6 paths, minima and saddles relaxed again with 169 atoms): 2.1 h on 16 vCPUs (AMD EPYC).", "The learned potential PET-MAD, finite-difference Hessian to precondition DFT's steps, 4 runs (85 atoms): 1.7 to 1.9 min each on 4 vCPUs (AMD EPYC), summing to 7.0 min.", "r²SCAN single point, 7 runs (85 atoms, 1 k-point, charged cell): 21 to 57 s each on 4 vCPUs, summing to 4.5 min.", "Together these used 34 vCPU-hours."]}}